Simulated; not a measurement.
{"material": "amorphous Ge₂₄Sb₁₅Se₄₂Te₁₉", "family": "infrared chalcogenide glasses", "design": {"base": "Se", "second": "Te", "second_percent": 19, "third": "Ge", "third_percent": 24, "fourth": "Sb", "fourth_percent": 15}, "nominal_atomic_percent": {"Ge": 24.0, "Sb": 15.0, "Se": 42.0, "Te": 19.0}, "method": "One cell of this glass, which learned potentials quenched from the melt and DFT then relaxed. One cell's values scatter about the glass's. The melts were cooled under a load, which was chosen to bring six trial glasses near their measured densities. So fast a quench leaves more disorder than a real glass has, and the composition may really crystallise or unmix. VASP then calculated the cells in r²SCAN+rVV10 at one k-point, without spin. A cell counts as relaxed if no force is over 0.15 eV/Å. A learned potential proposes how the ions follow a strain or a field, and directions in which it slides are pinned. That can leave one cell's modulus a fifth too high. The moduli are Voigt's averages, an upper bound. Neighbours are counted within 0.4 Å of the sum of their covalent radii but not across four-membered rings, and their means are over the atoms. The mean bond length averages each kind of bond's median. The formation energy is from the elements' crystals and molecules, whose runs had their own cutoff and k-meshes, with no correction. The electrons' responses are plain r²SCAN's. The spectrum is of independent electrons on a finer mesh, with the empty bands raised by HSE06's shift. Tauc's line is fitted where α is 100,000 to 400,000 per cm. The index is at 1550 nm, from that spectrum alone. The index leaves out the defects' absorption, below the Tauc gap or under 0.25 eV in r²SCAN. A nearly gapless cell's index can be a fifth from the others'.", "check_against_measurements": {"summary": "Against measurements on chalcogenide films and glasses, this method's mean error, and its root-mean-square error in a change, were: density 3% low and 4% (32 cases, and 1 with no value); Young's modulus 14% low and 20% (32 cases); index 7% high and 11% (18 cases); dielectric constant κ 4% high and 24% (8 cases, and 2 with no value); Tauc gap 22% low and 29% (27 cases). Over amorphous materials of all sorts, they were 1% high and 2% for 50 bond lengths, and 1% high and 13% for 53 coordination numbers. Between like materials the Tauc gap did no better than predicting no change. There were too few cases to judge dielectric constant κ. No formation energy or thermal conductivity was compared.", "properties": {"density": {"bar": "met", "least_change_taken_as_resolved": "10%"}, "Young's modulus": {"bar": "missed, with an error in a change of 20%, against a bar of 13% and 44% for predicting no change", "least_change_taken_as_resolved": "22%"}, "refractive index": {"bar": "missed, with an error in a change of 11%, against a bar of 3.5% and 22% for predicting no change", "least_change_taken_as_resolved": "13%"}, "mean bond length": {"bar": "missed, with an error in a change of 2.7% among films, against a bar of 2% and 22% for predicting no change", "least_change_taken_as_resolved": "4%"}, "mean coordination number": {"bar": "missed, with an error in a change of 13% (15% among films), against a bar of 10% and 69% for predicting no change", "least_change_taken_as_resolved": "17%"}}, "failed": {"Tauc gap, between like materials": "an error in a change of 29%, against a bar of 9% and 24% for predicting no change"}}, "atoms_in_the_cell": {"Ge": 24, "Sb": 16, "Se": 42, "Te": 19}, "density_g_per_cm3": 4.844, "youngs_modulus_gpa": 18.259, "mean_coordination": 2.693, "mean_bond_length_angstrom": 2.554, "formation_energy_ev_per_atom": -0.117, "bulk_modulus_gpa": 13.561, "shear_modulus_gpa": 7.157, "failures": [], "structure_from_the_learned_potential": {"cubic_cell_side_angstrom": 14.608, "positions_angstrom": {"Ge": [[11.676, 3.014, 10.18], [5.842, 10.225, 11.993], [10.566, 5.211, 12.193], [3.406, 2.692, 13.478], [4.3, 13.713, 12.868], [12.073, 5.611, 3.626], [13.789, 8.223, 8.336], [9.842, 2.049, 3.595], [2.334, 6.184, 7.33], [9.901, 4.019, 8.824], [13.549, 3.386, 7.29], [2.818, 2.656, 7.492], [0.3, 9.248, 13.144], [7.01, 1.473, 13.022], [0.419, 1.105, 4.239], [6.268, 4.474, 14.087], [1.24, 9.177, 9.416], [13.387, 12.432, 11.469], [12.433, 14.556, 2.102], [0.417, 7.343, 2.231], [6.544, 8.711, 8.607], [7.743, 4.616, 3.751], [5.808, 6.42, 6.518], [2.81, 14.091, 6.629]], "Sb": [[14.465, 8.922, 4.36], [3.296, 5.838, 0.499], [10.511, 13.528, 13.441], [11.411, 11.346, 2.854], [8.994, 8.29, 13.087], [2.037, 12.174, 3.011], [7.623, 8.283, 3.374], [8.305, 11.404, 7.543], [7.073, 13.187, 10.072], [6.412, 12.133, 4.347], [7.155, 11.059, 0.671], [10.255, 0.734, 7.019], [4.935, 0.9, 5.383], [13.057, 6.186, 11.712], [1.964, 11.785, 9.812], [10.57, 8.347, 6.326]], "Se": [[7.726, 11.688, 12.114], [3.054, 11.863, 7.435], [8.097, 2.92, 14.48], [0.109, 0.687, 1.896], [10.941, 2.85, 12.447], [2.495, 4.483, 8.981], [11.882, 13.55, 4.187], [10.752, 1.36, 1.281], [7.029, 14.01, 6.109], [1.426, 7.95, 11.463], [5.145, 2.332, 7.566], [0.556, 11.613, 12.839], [7.23, 2.376, 3.458], [9.549, 6.024, 14.188], [12.369, 12.599, 0.658], [0.899, 13.488, 5.162], [12.057, 7.685, 9.85], [9.543, 10.583, 5.36], [9.955, 4.49, 2.762], [8.803, 9.253, 9.074], [2.982, 8.322, 8.052], [7.894, 5.406, 5.998], [9.198, 9.38, 0.875], [12.328, 1.271, 8.656], [3.787, 5.731, 5.476], [13.746, 4.122, 10.199], [8.457, 2.277, 8.056], [5.135, 10.338, 9.724], [6.38, 6.122, 2.519], [13.974, 10.698, 2.547], [5.879, 6.422, 8.905], [4.698, 14.141, 10.587], [1.767, 5.39, 2.52], [5.943, 14.485, 14.396], [11.366, 7.974, 3.857], [12.566, 9.857, 7.124], [1.591, 0.799, 8.262], [4.464, 13.339, 3.085], [4.408, 3.303, 0.976], [5.348, 2.972, 12.015], [5.685, 9.644, 2.34], [14.12, 12.508, 9.214]], "Te": [[11.172, 11.133, 11.869], [8.63, 5.556, 10.466], [12.839, 2.246, 4.895], [10.347, 12.977, 8.668], [14.474, 6.28, 6.55], [11.264, 4.853, 6.763], [3.965, 11.216, 13.513], [1.896, 8.77, 0.556], [12.969, 6.34, 0.947], [1.885, 4.695, 12.924], [12.428, 8.749, 13.91], [12.838, 0.182, 12.417], [2.112, 0.448, 13.286], [6.006, 8.979, 5.986], [2.314, 2.858, 4.851], [6.197, 7.836, 12.922], [8.705, 0.572, 11.255], [2.614, 9.798, 4.311], [8.336, 12.944, 2.425]]}}, "structure_relaxed_by_dft": {"cubic_cell_side_angstrom": 14.788, "positions_angstrom": {"Ge": [[11.71, 2.757, 10.134], [5.914, 10.446, 12.434], [10.771, 5.318, 12.104], [3.495, 2.665, 13.898], [4.518, 13.871, 13.445], [12.262, 5.494, 3.916], [14.023, 8.633, 8.314], [9.964, 2.172, 3.804], [2.373, 6.358, 7.399], [9.967, 3.857, 8.806], [13.815, 3.92, 7.238], [2.745, 2.813, 7.573], [0.313, 9.241, 13.026], [7.099, 1.547, 13.184], [0.227, 1.125, 4.697], [6.396, 4.589, 14.235], [1.345, 9.438, 9.407], [13.765, 12.707, 11.699], [12.584, 0.026, 2.365], [0.401, 7.208, 2.181], [6.15, 8.996, 8.566], [7.772, 4.582, 3.723], [5.892, 6.476, 6.609], [2.856, 14.388, 6.818]], "Sb": [[14.642, 9.073, 4.113], [3.385, 5.98, 0.301], [10.897, 14.106, 13.532], [11.672, 11.447, 2.624], [9.393, 8.624, 13.13], [1.888, 12.591, 3.092], [7.681, 8.163, 3.403], [8.113, 11.17, 7.183], [6.916, 13.318, 10.198], [6.021, 12.332, 4.386], [7.574, 11.174, 0.736], [10.282, 0.411, 7.277], [4.849, 1.067, 5.435], [13.248, 6.318, 11.545], [2.199, 11.959, 10.05], [10.894, 8.494, 6.274]], "Se": [[7.767, 11.939, 12.244], [3.515, 12.324, 7.777], [8.312, 3.077, 14.475], [0.011, 0.953, 2.319], [11.265, 2.986, 12.483], [2.291, 4.64, 9.049], [12.124, 13.492, 4.27], [10.903, 1.432, 1.567], [6.707, 14.17, 6.164], [1.574, 8.054, 11.365], [5.09, 2.476, 7.636], [0.688, 11.627, 13.008], [7.348, 2.318, 3.457], [9.877, 6.254, 14.129], [12.601, 13.044, 0.663], [0.914, 13.659, 5.438], [12.26, 7.853, 9.692], [9.659, 10.498, 5.142], [10.042, 4.553, 2.858], [8.588, 9.299, 8.907], [2.996, 8.57, 7.922], [7.924, 5.433, 5.955], [9.675, 9.573, 0.789], [11.859, 0.516, 9.399], [3.844, 5.679, 5.641], [13.808, 3.757, 9.776], [8.485, 2.237, 7.878], [4.917, 10.374, 10.333], [6.435, 6.007, 2.405], [14.077, 10.604, 2.08], [5.88, 6.522, 8.946], [4.597, 14.283, 11.143], [2.401, 5.965, 2.66], [6.279, 14.776, 14.756], [11.762, 7.965, 3.837], [12.772, 10.187, 7.024], [1.589, 0.912, 8.407], [4.264, 13.74, 3.019], [4.623, 3.468, 1.048], [5.298, 2.944, 12.263], [5.987, 9.742, 2.229], [14.5, 12.789, 9.451]], "Te": [[11.367, 11.78, 11.995], [8.79, 5.537, 10.422], [12.747, 1.884, 5.572], [9.85, 12.744, 8.701], [14.702, 6.673, 6.563], [11.301, 4.894, 6.841], [4.239, 11.416, 14.236], [1.764, 8.621, 0.345], [13.434, 5.475, 1.446], [1.667, 4.417, 13.423], [12.77, 8.348, 13.581], [13.441, 0.316, 12.713], [2.339, 0.355, 14.081], [6.0, 8.874, 5.607], [2.041, 3.027, 5.019], [6.586, 8.093, 13.237], [8.588, 0.624, 11.269], [2.592, 10.164, 4.173], [8.248, 13.042, 2.793]]}}, "run_times": ["melt and quench on a learned NEP in LAMMPS, and an anneal on PET-MAD-S 1.6, 6 runs (95 to 101 atoms): 962 to 1,019 s each on 4 vCPUs (AMD EPYC).", "r²SCAN+rVV10 relaxation in VASP, 6 runs (95 to 101 atoms): 416 to 4,413 s each on 16 vCPUs (AMD EPYC, Intel Xeon).", "r²SCAN response to a field in VASP, 4 runs (95 to 101 atoms): 1,569 to 3,709 s each on 16 vCPUs (AMD EPYC).", "r²SCAN+rVV10 force constants in VASP, 4 runs (95 to 101 atoms): 500 to 769 s each on 16 vCPUs (AMD EPYC, Intel Xeon).", "r²SCAN+rVV10 elastic constants in VASP, 6 runs (95 to 101 atoms): 667 to 1,718 s each on 16 vCPUs (AMD EPYC, Intel Xeon).", "HSE06 levels in VASP, 4 runs (95 to 101 atoms): 196 to 283 s each on 16 vCPUs (AMD EPYC).", "r²SCAN optical spectrum in VASP, 4 runs (95 to 101 atoms): 372 to 768 s each on 16 vCPUs (AMD EPYC, Intel Xeon)."]}